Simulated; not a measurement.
{"formula": "CaSO4", "space_group": "P6_422", "property": "Seebeck coefficient against doping and temperature", "of": {"carriers": "holes"}, "method": {"name": "Boltzmann equation at a constant relaxation time, on HSE06's bands with spin–orbit coupling, as our own script fitted them to its levels and r²SCAN's", "program": "The DFT code and BoltzTraP2 26.3.1", "known_error": "In our only tests with gaps over 1 eV in r²SCAN, on three oxides and TiCoSb, whose gaps reach 2.2 eV, it fell short of all 14 measured coefficients, typically by a third."}, "notes": ["BoltzTraP2 interpolated the bands from 37 k-points that symmetry leaves distinct, and misses further points near the edges by about 2 meV.", "Each mass is that of one parabolic band with as many holes and the same conductivity or Seebeck coefficient.", "The values without an axis are for grains of all orientations side by side.", "While one sign of carrier conducts, the coefficient depends on how the relaxation time changes with energy, and not on its length. The second set of values has scattering in proportion to the density of states, which in doped crystals missed measurements by more, nearly always falling short, and sometimes had the wrong sign.", "Doping only moves the Fermi level in the static crystal's bands, which is crude at 10²¹ per cm³. Phonon drag and polarons are left out, and whether the crystal can be so doped or so heated isn't calculated.", "The remaining notes are on the crystal's structure and ground state.", "A real form can lie above another if it is made at high pressure or temperature. DFT can also misrank two forms, as r²SCAN puts rutile above anatase, and hcp Co above bcc.", "The gap in r²SCAN is typically 20 to 30% too narrow, by our tests."], "caution": "Some of these results are doubtful; see the notes after them.", "structure": {"cell": {"a": 6.987, "c": 6.28}, "sites": [["Ca", "3c", 0.5, 0, 0], ["S", "3d", 0.5, 0, 0.5], ["O", "12k", 0.1363, 0.4472, 0.6917]], "relaxed_in": "r²SCAN", "starting_structure": "a measured one from the Crystallography Open Database"}, "values": {"net_doping_per_cm3": [1e+18, 1e+19, 1e+20, 1e+21], "seebeck_coefficient_microvolt_per_K": {"300 K": [666, 468, 274, 110], "600 K": [756, 557, 360, 170], "900 K": [806, 608, 410, 216]}, "seebeck_coefficient_with_scattering_by_density_of_states_microvolt_per_K": {"300 K": [596, 398, 206, 47], "600 K": [692, 494, 296, 110], "900 K": [748, 550, 352, 159]}, "seebeck_coefficient_by_axis_microvolt_per_K": {"a": {"300 K": [671, 473, 279, 110], "600 K": [754, 555, 358, 166], "900 K": [800, 602, 404, 208]}, "c": {"300 K": [659, 461, 268, 110], "600 K": [759, 560, 363, 177], "900 K": [814, 616, 418, 226]}}, "conductivity_over_relaxation_time_1e18_per_ohm_m_s": {"300 K": [0.0062, 0.062, 0.6, 4.9], "600 K": [0.004, 0.04, 0.39, 3.3], "900 K": [0.0027, 0.027, 0.27, 2.4]}, "conductivity_over_relaxation_time_by_axis_1e18_per_ohm_m_s": {"a": {"300 K": [0.0055, 0.055, 0.54, 4.5], "600 K": [0.0036, 0.036, 0.35, 3.0], "900 K": [0.0024, 0.024, 0.23, 2.1]}, "c": {"300 K": [0.0077, 0.077, 0.74, 5.7], "600 K": [0.0048, 0.048, 0.47, 4.0], "900 K": [0.0034, 0.033, 0.33, 3.0]}}, "fermi_level_below_the_valence_band_top_eV": {"300 K": [-0.14, -0.08, -0.01, 0.07], "600 K": [-0.34, -0.22, -0.1, 0.03], "900 K": [-0.58, -0.4, -0.22, -0.03]}, "conductivity_mass_in_electron_masses": {"300 K": [4.5, 4.5, 4.7, 5.8], "600 K": [7.1, 7.1, 7.2, 8.4], "900 K": [10, 10, 11, 12]}, "seebeck_mass_in_electron_masses": {"300 K": [3.8, 3.8, 3.8, 4.1], "600 K": [3.8, 3.8, 3.8, 3.7], "900 K": [3.7, 3.7, 3.7, 3.7]}, "highest_power_factor_over_relaxation_time_1e10_W_per_m_K2_s": {"300 K": 6.5, "600 K": 9.7, "900 K": 11}, "doping_at_that_power_factor_per_cm3": {"300 K": 5e+20, "600 K": 9e+20, "900 K": 1e+21}, "seebeck_coefficient_at_that_power_factor_microvolt_per_K": {"300 K": 149, "600 K": 182, "900 K": 216}, "gap_of_these_bands_eV": 7.6}, "ground_state": {"method": "r²SCAN", "program": "dft", "energy_above_hull_meV_per_atom": 13, "magnetic_order": "none"}, "notes_on_the_results": {"notes": ["The bands are r²SCAN's, corrected by a fit to HSE06's own levels at 36 k-points. Near the edges the fit misses a point that is left out of it by about 6 meV, on average.", "The bands have a gap of 7.60 eV, against a gap of 6.54 eV in r²SCAN with spin–orbit coupling.", "Within 0.3 eV of their top, the valence bands have maxima at Γ (one valley), at H (2 valleys, in one spin–orbit branch, 0.15 eV lower), at L (one valley, in one spin–orbit branch, 0.22 eV lower) and at a point near k = (0, 0, 0.3) (2 valleys, 0.22 eV lower). Here k is in the reciprocal axes of the conventional cell. Valleys with a barrier of under 15 meV between them count as one. Where the coupling parts the spins, a valley that is named for a point may lie beside it.", "The highest power factor is sought among the dopings of 10¹⁷ to 10²¹ per cm³ that give the coefficient the carriers' own sign, and leave the Fermi level within 0.5 eV of the gap. At 900 K it is still rising at one of those limits.", "The remaining notes are on the crystal's structure and ground state.", "The crystal's relaxation began in space group C222 with 18 atoms in the primitive cell, and ended within 0.03 Å of the higher symmetry of space group P6_422.", "The crystal lies 13 meV per atom above another structure of this formula, a measured one (COD 9017811) in space group Cmcm."]}, "run_times": {"this_property": ["r²SCAN+SOC single point with band energies, 3 runs (18 atoms, 4×4×4 k-mesh): from 10 s (bands at 6 k-points) to 31 s (bands at 37 k-points) on 16 vCPUs (AMD EPYC), summing to 65 s.", "Gaussian-process model of a hybrid's correction to the bands, 3 runs: 1 to 2 s each on 4 vCPUs (AMD EPYC), summing to 4 s.", "HSE06+SOC single point with band energies, 3 runs (18 atoms, 3×3×3 k-mesh, light settings): from 3.8 min (bands at 9 k-points) to 4.7 min (bands at 12 k-points) on 16 vCPUs (AMD EPYC), summing to 13 min.", "BoltzTraP2, band interpolation and Boltzmann transport (18 atoms, 22 bands, 37 irreducible k-points): 4 s on 4 vCPUs (AMD EPYC).", "BoltzTraP2, band interpolation and search for valleys (18 atoms, 22 bands, 37 irreducible k-points): 2 s on 4 vCPUs (AMD EPYC).", "Together these used 3.8 vCPU-hours."]}}